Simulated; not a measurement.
{"property": "capture of carriers at a defect's level", "host": "α-Al₂O₃", "formula": "Al2O3", "space_group": "R-3c", "defect": "Ge on a site of Al next to a vacancy of O", "symbol": "Ge_Al–v_O", "level": "(+3/+2)", "method": "Every value is calculated by DFT, and not measured, in our plane-wave PAW DFT code. Each is under its method's name: the screened hybrid HSE06; DD-r²SCAN, which is r²SCAN with a share of 1/ε∞ = 0.322 of unscreened exact exchange; the middle-range hybrid HISS; or plain r²SCAN, whose gap is too narrow. The cell has 190 sites, on r²SCAN's lattice, with one mean-value k-point and smooth cutoffs centred on 510 eV (HSE06 and HISS) and 540 eV (DD-r²SCAN and r²SCAN). Each charge's start came from a search of many sites, shapes and spins in r²SCAN and HSE06, on an earlier build. HSE06 relaxed those starts. To find two states that a downhill path joins, one charge's structure is then given the other charge and relaxed. Each method relaxed both states at those spins, and followed each along the line through the minima, with closed shells kept unpolarised. Lower electronic states were searched for at both minima's structures, and not at the other points. The points take a looser SCF tolerance than the default, which moved a test's energy by under 0.2 meV. Where the carrier leaves its orbital on the defect, the difference of the two curves is extended as a straight line. Levels have Kumagai and Oba's correction (Phys. Rev. B 89, 195205), and count from that method's own band edges. The ions beyond the cell are added, as a second vibration that a point charge displaces, to the relaxation energies, Huang–Rhys factors, light, barriers and cross-sections. Cross-sections follow Alkauskas, Yan and Van de Walle (Phys. Rev. B 90, 075202), on each method's anharmonic curves. All take HSE06's electron–phonon coupling with the bands within 26 meV of the edge, uncorrected for the cell's charge, and a point charge's Sommerfeld factor at HSE06's harmonic mean mass. That analysis is by our own code. There is no spin–orbit coupling, dispersion term, vibrational entropy or narrowing of the gap by vibrations.", "lab_check": {"result": "This kind missed most of the marks that were set before it was compared with measurements. Only its levels passed. The figures are HSE06's, mostly for Si, Ge and GaN, and no gate oxide or silicon nitride was checked.", "levels": "Passed in HSE06 and DD-r²SCAN, and missed in the other two. 55 of 57 were found, and missed by 0.13 eV on average (10% of the gap), and by up to 0.67. DD-r²SCAN's missed by 0.13, HISS's by 0.18 and r²SCAN's by 0.28. Differences within a host missed by 0.14 eV, which is 90% of their mean size, though those over 0.2 eV had the right sign in 93% of pairs. The only three in oxides (Ga₂O₃ and ZnO) were all about 0.4 eV too shallow (34 to 71% of their depth). HSE06's gaps of GaN and AlN are 8% too narrow, and the other hybrids' 5 to 16% too wide. Oxides' gaps may be further off.", "relaxation_energies": "Missed. 20 were too large by 0.17 eV on average (53% of the measured mean), as an offset and not a factor, and the other hybrids' were larger still. In GaN about 0.07 eV of that comes from how the measured ones are defined. Changes within a host were good to 28%, and those over 0.1 eV had the right sign in 96% of pairs. Ten phonon energies were 37% too low, largely as they leave out the ions beyond the cell.", "light": "Missed. All 16 energies were too low, by 0.45 eV on average (17%; DD-r²SCAN's missed by 12% and HISS's by 11%) and by up to 1.3 in ZnO, though changes over 0.2 eV within a host all had the right sign. Ten widths in GaN were within 11% on average, but their order was unreliable.", "cross_sections": "Missed badly. 30 of 44 got a value. The 16 that release under three times their relaxation energy were off by a median factor of 10, and by up to 10⁵. The other 14 were off by a median factor of about 6,000, and by up to 10¹⁰ or more, nearly all too low, as were all 7 at attractive centres.", "barriers": "Missed. The cross-sections' own had a value for only 11, which missed by 0.02 eV on average, or as much as their size. Of the 16 classical barriers on the curves, 8 were under 0.1 eV, and the rest were 0.12 to 2.3 eV. So a high barrier or a small cross-section here doesn't show that the real capture is slow."}, "known_error": "A random sample, of 69 levels of 25 defects, was repeated in HSE06 in a cell about twice as large, at one k-point. In gaps over 2 eV the levels moved by 0.3% of the gap on average, the relaxation energies by 1.5% of their mean and the barriers by 5% of theirs. In narrower gaps those were 1.3%, 7% and 27%, the last mostly in a few cases. Cross-sections typically moved under twofold, but at worst by over 10⁵ (in Ge). By the later, fuller set of those repeats, about one in nine distances between the minima, and one in seven Huang–Rhys factors, moved by 10% or more. Searching 26 crossings in all coordinates changed their barriers by about 20% of their mean, and lowered 5 by over 0.1 eV. In a small cell, VASP's HSE06 repeated 172 sums of the two relaxation energies to 0.3% of their mean in the wider gaps, and to 0.5% in the narrower. In one more it ended in another electronic state, and was 55% higher. A barrier that rests on an extended curve is rough. Searching 61 defects again, with three times the random moves, found a lower state at 7 of their 183 stable charges (4%).", "definitions": "Q is the mass-weighted distance along the straight line from the higher charge's minimum (x = 0) to the lower's (x = 1). A charge's relaxation energy is its energy at the other's structure above its own minimum. Its phonon energy is from the cell's curvature along Q about that minimum, and its Huang–Rhys factor counts the phonons in its relaxation. A barrier on the curves is the least classical energy at which the two states meet, with the carrier at its band's edge. Tunnelling or a crossing off the line can make a real activation energy far lower, and a repulsive centre's field adds to it. Marcus's is (released − λ)²/4λ, for the mean relaxation energy λ, where the two are within twofold. A capture is inverted if it releases more than the final charge's relaxation energy. Light's energies are vertical ones, between the level and that band's edge. They're given where they lie in the gap and both charges keep the carrier on the defect, and don't show that it glows. A width is at half height, for a Gaussian. It takes one vibration along the line for all those in the cell, and so is narrower than they would give wherever soft and stiff ones both take part. A cross-section is for direct capture by many phonons alone, into one final structure, and is the coefficient over √(3kT/m), with the density-of-states mass. It leaves out capture through excited or hydrogen-like states, other vibrations, Auger capture and light, so a real one can be far larger. The carrier is taken to be in its band, though many oxides trap holes by themselves. A host's atom between the sites, with an empty site beside it, has sometimes just swung aside by about 1 Å, with its bonds whole. A small v is a vacancy.", "notes_with_values_in_HSE06_unless_they_name_another_method": ["Some of these results are doubtful; see the notes after them."], "band_gap_eV": {"HSE06": 8.11, "DD-r²SCAN": 10.15, "HISS": 9.45, "r²SCAN": 7.15}, "level_above_valence_band_eV": {"HSE06": 2.29, "DD-r²SCAN": 3.32, "HISS": 2.98, "r²SCAN": 1.38}, "distance_between_the_minima_u½Å": {"HSE06": 2.83, "DD-r²SCAN": 2.82, "HISS": 2.85, "r²SCAN": 2.79}, "longest_move_of_an_atom_Å": {"HSE06": 0.28, "DD-r²SCAN": 0.28, "HISS": 0.28, "r²SCAN": 0.28}, "part_of_each_relaxation_energy_from_ions_beyond_the_cell_eV": 0.39, "states": [{"charge": 3, "net_spin_μB": 0, "structure_in_HSE06": "One Ge lies 0.31 Å from a 6-fold site of Al, with 5 O at 1.78 to 1.91 Å. A 4-fold site of O is empty, 2.16 Å from the Ge.", "relaxation_energy_eV": {"HSE06": 1.68, "DD-r²SCAN": 1.82, "HISS": 1.85, "r²SCAN": 1.55}, "phonon_energy_meV": {"HSE06": 38, "DD-r²SCAN": 40, "HISS": 40, "r²SCAN": 37}, "Huang_Rhys_factor": {"HSE06": 38.0, "DD-r²SCAN": 40.0, "HISS": 40.0, "r²SCAN": 35.0}}, {"charge": 2, "net_spin_μB": 1, "structure_in_HSE06": "One Ge lies on a 6-fold site of Al, with 5 O at 1.86 to 2.00 Å. A 4-fold site of O is empty, 1.88 Å from the Ge.", "relaxation_energy_eV": {"HSE06": 1.75, "DD-r²SCAN": 1.86, "HISS": 1.89, "r²SCAN": 1.69}, "phonon_energy_meV": {"HSE06": 38, "DD-r²SCAN": 40, "HISS": 40, "r²SCAN": 38}, "Huang_Rhys_factor": {"HSE06": 39.0, "DD-r²SCAN": 40.0, "HISS": 41.0, "r²SCAN": 38.0}}], "electron_capture": {"reaction": "Ge_Al–v_O(+3) + e⁻ → Ge_Al–v_O(+2)", "centre": "attractive", "energy_released_eV": {"HSE06": 5.83, "DD-r²SCAN": 6.83, "HISS": 6.46, "r²SCAN": 5.77}, "barrier_rests_on_an_extended_curve_in": "HSE06, DD-r²SCAN, HISS and r²SCAN", "barrier_on_the_curves_eV": {"HSE06": "over 2.5", "DD-r²SCAN": "over 2.5", "HISS": "over 2.5", "r²SCAN": "over 2.5"}, "Marcus's_barrier_eV": {"HSE06": 2.46, "DD-r²SCAN": "over 2.5", "HISS": "over 2.5", "r²SCAN": "over 2.5"}, "emitted_light_eV": {"HSE06": 4.07, "DD-r²SCAN": 4.96, "HISS": 4.57, "r²SCAN": 4.08}, "its_width_at_0_K_eV": {"HSE06": 0.71, "DD-r²SCAN": 0.73, "HISS": 0.73, "r²SCAN": 0.7}, "absorbed_light_that_frees_the_carrier_eV": {"HSE06": 7.5, "DD-r²SCAN": 8.64, "HISS": 8.31}, "doubts_on_the_cross_section": "In HSE06 the capture releases over three times its relaxation energy, where one vibration gives far too little, and other routes usually take over. An attractive centre often captures much faster through its hydrogen-like states.", "direct_multiphonon_cross_section_at_300_K_cm²": {"HSE06": "under 1e-24", "DD-r²SCAN": "under 1e-24", "HISS": "under 1e-24", "r²SCAN": "under 1e-24"}, "in_HSE06": {"coupling_eV_per_u½Å": 0.11, "coupling_taken_at": "Ge_Al–v_O(+2)", "Sommerfeld_factor_at_300_K": 30.0}}, "hole_capture": {"reaction": "Ge_Al–v_O(+2) + h⁺ → Ge_Al–v_O(+3)", "centre": "repulsive", "energy_released_eV": {"HSE06": 2.29, "DD-r²SCAN": 3.32, "HISS": 2.98, "r²SCAN": 1.38}, "barrier_on_the_curves_eV": {"HSE06": 0.07, "r²SCAN": 0.01}, "Marcus's_barrier_eV": {"HSE06": 0.05, "DD-r²SCAN": 0.3, "HISS": 0.17, "r²SCAN": 0.01}, "emitted_light_eV": {"HSE06": 0.61, "DD-r²SCAN": 1.51, "HISS": 1.13}, "its_width_at_0_K_eV": {"DD-r²SCAN": 0.71, "HISS": 0.72}, "absorbed_light_that_frees_the_carrier_eV": {"HSE06": 4.04, "DD-r²SCAN": 5.19, "HISS": 4.87, "r²SCAN": 3.07}, "doubts_on_the_cross_section": "A point charge overstates the repulsion of so heavy or weakly screened a carrier.", "direct_multiphonon_cross_section_at_300_K_cm²": {"HSE06": 1.2e-22, "DD-r²SCAN": "under 1e-24", "HISS": 5.7e-24, "r²SCAN": 4.7e-22}, "in_HSE06": {"coupling_eV_per_u½Å": 0.0022, "coupling_taken_at": "Ge_Al–v_O(+3)", "Sommerfeld_factor_at_300_K": 5.9e-06, "coefficient_at_300_K_cm³_per_s": 9.6e-16, "cross_section_cm²": {"150 K": 2.4e-24, "450 K": 8.4e-22}, "its_activation_energy_near_300_K_eV": 0.13}}, "agreement_between_methods": {"the_level_lies": {"in the gap's lower half": "HSE06, DD-r²SCAN, HISS and r²SCAN"}, "the_lower_barrier_on_the_curves_is": {"the hole's": "HSE06, DD-r²SCAN, HISS and r²SCAN"}, "the_electron's_capture_is": {"inverted": "HSE06, DD-r²SCAN, HISS and r²SCAN"}, "the_hole's_capture_is": {"inverted": "HSE06, DD-r²SCAN and HISS", "not inverted": "r²SCAN"}, "range_of_λ_among_the_hybrids_as_percent_of_its_mean": 8}, "atoms_in_HSE06": {"orbital_that_takes_the_carrier": "By Löwdin's projections at x = 0.5 and one k-point, which can make like atoms differ, it has 35% on Ge1 (mostly p), 8% on Al2 (mostly p), 8% on O5 (mostly p), 7% on O4 (mostly p), 7% on O2 (mostly p) and 6% on O3 (mostly p), and 1% on the half of the atoms that is furthest from the defect.", "bonds_and_near_distances_that_change_most_Å_from_+3_to_+2": ["Al2–Ge1 3.761 → 3.431", "Al3–Ge1 3.969 → 3.660", "Al1–Ge1 3.140 → 2.931", "O1–Ge1 1.780 → 1.922", "Al4–O5 2.117 → 2.018", "O5–Ge1 1.906 → 1.998", "Al4–O1 2.103 → 2.014", "O3–Al5 2.082 → 1.994", "O4–Ge1 1.892 → 1.972"], "shortest_distances_between_a_vacancy's_neighbours_Å": ["Al–Al 2.88 → 2.85 (2.65 in the perfect crystal)", "Al–Ge 3.14 → 2.93 (2.79 in the perfect crystal)", "Al–Al 3.12 → 3.06 (2.79 in the perfect crystal)", "Al–Ge 3.76 → 3.43 (3.22 in the perfect crystal)", "Al–Ge 3.97 → 3.66 (3.50 in the perfect crystal)", "Al–Al 3.94 → 3.86 (3.50 in the perfect crystal)"], "columns": "atom | place at x = 0, in Å from the defect's middle | move to x = 1, in Å | moments at x = 0 and 1, in μB | Bader charges likewise", "nearest_atoms": ["Ge1 | -0.95 -0.06 0.51 | 0.23 0.00 -0.17 | 0.00 0.36 | 2.50 1.94", "O1 | -2.25 0.00 1.73 | 0.11 -0.03 -0.08 | 0.00 0.00 | -1.57 -1.61", "O2 | -1.44 -1.48 -0.48 | -0.03 -0.06 -0.01 | 0.00 0.07 | -1.53 -1.56", "O3 | -1.59 1.30 -0.48 | -0.04 0.04 -0.01 | 0.00 0.07 | -1.53 -1.56", "O4 | -0.01 -1.29 1.60 | 0.02 -0.04 0.06 | 0.00 0.08 | -1.57 -1.60", "O5 | 0.04 1.16 1.59 | 0.02 0.05 0.09 | 0.00 0.08 | -1.57 -1.61", "Al1 | 1.77 1.45 0.91 | -0.04 -0.02 0.00 | 0.00 0.06 | 2.57 2.57", "Al2 | 1.79 -1.66 -1.51 | -0.04 0.05 0.04 | 0.00 0.07 | 2.56 2.55", "Al3 | 1.77 1.43 -1.97 | -0.03 -0.01 0.04 | 0.00 0.04 | 2.57 2.57", "O6 | 0.96 2.46 -0.50 | -0.01 0.03 0.01 | 0.00 0.02 | -1.72 -1.74", "Al4 | -0.70 -0.06 3.15 | 0.00 0.01 -0.10 | 0.00 0.00 | 2.58 2.59", "Al5 | -3.21 1.40 0.83 | 0.08 -0.05 -0.01 | 0.00 0.00 | 2.59 2.59"]}, "curves_in_HSE06": {"columns": "x | Q in u½Å | the cell's energy in eV above its own minimum, of Ge_Al–v_O(+3) | of Ge_Al–v_O(+2). Brackets mark a point that the curve leaves out, as one charge's electrons are changing their state there or before it, and a dash one that wasn't obtained.", "points": ["-1.34 | -3.79 | 2.611 | (6.669)", "-0.99 | -2.81 | 1.408 | 4.954", "-0.66 | -1.86 | 0.606 | 3.524", "-0.32 | -0.92 | 0.145 | 2.321", "0.00 | 0.00 | 0.000 | 1.360", "0.25 | 0.71 | 0.085 | 0.778", "0.50 | 1.42 | 0.333 | 0.350", "0.75 | 2.12 | 0.736 | 0.088", "1.00 | 2.83 | 1.283 | 0.000", "1.32 | 3.72 | 2.149 | 0.141", "1.65 | 4.68 | 3.238 | 0.595", "2.01 | 5.68 | (4.466) | 1.386", "2.40 | 6.78 | (5.794) | 2.567"]}, "host_crystal": {"primitive_cell_Å": ["-4.7596 0.0000 0.0000", "2.3798 -4.1219 0.0000", "-2.3798 1.3740 4.3321"], "supercell_matrix": [[-2, -3, -1], [0, 2, -1], [3, 0, -1]], "nearest_image_Å": 12.7, "means_over_directions_in_r²SCAN": {"optical_permittivity": 3.1, "static_permittivity": 10.1, "mean_longitudinal_optical_phonon_meV": 108}, "masses_of_one_band_and_valley_in_HSE06": {"electron": {"density_of_states": 0.38, "harmonic_mean": 0.38}, "hole": {"density_of_states": 2.1, "harmonic_mean": 0.9}}}, "notes_on_the_results": {"notes_with_values_in_HSE06_unless_they_name_another_method": ["This Ge_Al–v_O(+3) lies 0.15 eV above the lowest that was found at that charge, and so is metastable. The level between the two charges' lowest states is at 2.44 eV from the valence band's edge.", "Ge_Al–v_O(+2) is never the lowest charge (a negative U), by at least 0.09 eV: +3 and +1 are equal at 2.35 eV from the valence band's edge.", "In the search for starts this pair at +3 lay above its separated parts at every Fermi level, so there it isn't bound, and would last only while they can't move.", "In HSE06, DD-r²SCAN and HISS the carrier moves to other atoms on the way to the conduction band, and the curves follow it. Its first orbital might give a lower barrier."]}, "run_times": ["HSE06 relaxation and search for lower electronic states in our DFT code, 4 runs (189 atoms): 17 to 22 s each on one H100.", "HSE06 in our DFT code: both charges' relaxations, the points of both curves, and the searches for lower electronic states (189 atoms): 136 s on one H100.", "HSE06 relaxation of the perfect supercell, and band edges in the primitive cell, in our DFT code (190 atoms): 22 s on one H200.", "HSE06 electron–phonon couplings with the band edges in our DFT code (189 atoms): 98 s on one H100.", "DD-r²SCAN in our DFT code: both charges' relaxations, the points of both curves, and the searches for lower electronic states (189 atoms): 171 s on one H100.", "DD-r²SCAN relaxation of the perfect supercell, and band edges in the primitive cell, in our DFT code (190 atoms): 14 s on one H200.", "HISS in our DFT code: both charges' relaxations, the points of both curves, and the searches for lower electronic states (189 atoms): 179 s on one H100.", "HISS relaxation of the perfect supercell, and band edges in the primitive cell, in our DFT code (190 atoms): 28 s on one H200.", "r²SCAN in our DFT code: both charges' relaxations, the points of both curves, and the searches for lower electronic states (189 atoms): 659 s on 32 vCPUs (AMD EPYC 9755).", "r²SCAN relaxation of the perfect supercell, and band edges in the primitive cell, in our DFT code (190 atoms): 12 s on 32 vCPUs (AMD EPYC)."]}